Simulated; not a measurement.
{"formula": "Y2MnCu3Ga4", "space_group": "P-4m2", "property": "magnetic moments under pressure", "method": {"name": "r²SCAN, from cells of slightly less and more volume with the shape and atoms relaxed, at 0 K", "program": "dft", "known_error": "In our tests of r²SCAN on three strongly magnetic metals, the net moment's fall with pressure was within 12% of the measured one in two of them, but three times too small in YFe₂, and in 29 crystals whose d ln m/d ln V was 1 or more, another meta-GGA found no magnetic order in half, and typically differed by a factor of two in the rest."}, "notes": ["The remaining notes are on the crystal's structure and ground state.", "r²SCAN can give a metal moments that are too large, or that the real one lacks, and can choose the wrong order."], "structure": {"cell": {"a": 4.048, "c": 10.489}, "sites": [["Y", "2g", 0, 0.5, 0.2551], ["Mn", "1a", 0, 0, 0], ["Cu", "1b", 0.5, 0.5, 0], ["Cu", "2g", 0, 0.5, 0.632], ["Ga", "1c", 0.5, 0.5, 0.5], ["Ga", "1d", 0, 0, 0.5], ["Ga", "2g", 0, 0.5, 0.8585]], "relaxed_in": "r²SCAN", "starting_structure": "a calculated one from the Alexandria database"}, "values": {"log_moment_slope_with_log_volume": 0.5, "hydrostatic_bulk_modulus_GPa": 96.9}, "ground_state": {"method": "r²SCAN", "program": "dft", "energy_above_hull_meV_per_atom": 25, "magnetic_order": "antiferromagnetic"}, "notes_on_the_results": {"notes": ["With 2% less and more volume (steps of 0.02 in ln V), and the shape and atoms relaxed, in the same magnetic order, the pressure changes by +2.03 and −1.85 GPa, which is a bulk modulus of 96.9 GPa. Each 1% of volume changes a by 0.36% and c by 0.28%.", "The integral of the spin density's size, which is 0.48 μB per atom, changes by −1.03% when squeezed and by +0.98% when stretched, so d ln m/d ln V is 0.50."]}, "run_times": {"this_property": ["r²SCAN relaxation in a fixed cell, 5 runs (20 atoms, 288 k-points, spin-polarised): from 56 s (1 step) to 1.7 min (4 steps) on 16 vCPUs (AMD EPYC), summing to 6.6 min."]}}